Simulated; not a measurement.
{"material": "amorphous Ge₃₅Si₂₆Se₃₉", "nominal_atomic_percent": {"Ge": 35.0, "Se": 39.0, "Si": 26.0}, "how_its_cells_were_made": "A learned potential (a NEP) cooled 6 melts of about 100 atoms (starting temperature 1200 K) at 0.7 K/ps, under 0.3 GPa, and another, PET-MAD, annealed them. VASP, in r²SCAN+rVV10 without spin, then relaxed each glass's atoms and volume at 0 K. The melts were cooled under a load, which was chosen to bring six trial glasses near their measured densities. So fast a quench leaves more disorder than a real glass has, and the composition may really crystallise or unmix.", "cell": "Number 3 of 6. One cell's values scatter about the glass's.", "atoms_in_the_cell": {"Ge": 35, "Se": 39, "Si": 26}, "structure": {"method": "A learned potential's quench, last relaxed in r²SCAN+rVV10 by our DFT code.", "cubic_cell_side_angstrom": 13.768, "positions_angstrom": {"Ge": [[4.67, 5.17, 2.82], [6.06, 3.01, 7.53], [7.87, 2.69, 4.21], [13.0, 3.7, 4.72], [4.06, 6.06, 6.24], [10.31, 3.99, 7.45], [3.35, 13.32, 13.23], [11.66, 10.06, 12.78], [2.45, 1.64, 12.01], [1.36, 3.93, 7.7], [5.84, 1.27, 4.22], [9.75, 1.56, 7.35], [9.68, 1.24, 4.89], [7.52, 10.44, 13.1], [5.69, 0.12, 0.21], [10.82, 7.03, 10.8], [5.78, 11.33, 3.04], [8.41, 11.12, 7.59], [9.53, 10.45, 11.57], [8.93, 8.47, 10.21], [4.54, 12.82, 8.41], [6.82, 1.35, 12.04], [8.51, 3.83, 12.52], [11.15, 12.97, 0.68], [7.13, 4.35, 5.79], [4.72, 6.81, 8.47], [11.64, 8.88, 1.24], [4.42, 2.06, 6.04], [11.61, 5.54, 8.94], [9.77, 6.12, 12.96], [4.84, 1.7, 2.0], [13.33, 11.99, 13.25], [6.15, 11.84, 6.8], [11.84, 1.62, 3.87], [7.19, 12.07, 1.15]], "Se": [[1.78, 13.11, 6.02], [10.01, 11.32, 5.87], [4.94, 9.81, 6.4], [9.59, 13.73, 12.7], [0.65, 10.8, 1.36], [3.52, 8.39, 3.35], [2.11, 1.89, 8.92], [9.64, 9.8, 2.41], [3.55, 12.21, 3.05], [3.33, 5.5, 13.36], [7.5, 1.17, 8.11], [8.52, 8.79, 7.91], [13.08, 9.71, 9.21], [11.16, 1.66, 1.46], [9.24, 12.26, 9.62], [8.15, 3.62, 2.01], [1.03, 6.19, 3.66], [0.93, 7.71, 11.87], [0.9, 0.95, 1.78], [1.41, 8.98, 6.44], [2.99, 11.37, 9.54], [8.32, 5.51, 7.65], [12.83, 12.91, 8.38], [7.74, 7.89, 13.52], [3.95, 9.59, 0.4], [13.08, 1.3, 11.97], [4.71, 2.63, 11.46], [10.96, 6.49, 1.16], [13.48, 4.65, 10.17], [5.07, 8.53, 10.86], [10.69, 4.63, 5.16], [7.2, 7.78, 4.08], [12.99, 2.3, 6.83], [5.94, 13.14, 10.39], [10.02, 3.2, 10.68], [2.99, 5.3, 9.56], [12.63, 13.12, 4.36], [13.76, 4.28, 0.31], [12.47, 6.72, 7.03]], "Si": [[2.18, 3.51, 13.67], [1.08, 6.51, 9.91], [2.51, 4.37, 3.56], [3.05, 3.95, 5.76], [2.78, 11.52, 0.98], [13.42, 0.09, 6.38], [13.2, 2.09, 0.41], [6.66, 12.82, 4.67], [9.4, 12.06, 2.2], [9.0, 12.79, 4.44], [6.89, 5.18, 11.25], [10.89, 1.17, 11.23], [4.18, 12.04, 11.41], [3.1, 0.66, 7.36], [5.95, 3.79, 1.35], [0.25, 7.92, 8.14], [5.24, 10.22, 12.39], [2.42, 7.37, 5.12], [10.86, 0.11, 9.03], [7.05, 7.5, 11.34], [2.55, 2.59, 1.98], [6.31, 4.95, 8.96], [5.84, 6.03, 4.7], [5.46, 9.28, 4.23], [5.31, 4.41, 12.86], [12.67, 8.58, 11.17]]}}, "density": {"method": "The volume that VASP's r²SCAN+rVV10 gave after the learned potential's quench.", "known_error": "It was about 4% under the measured density in 32 chalcogenide glasses and films.", "g_per_cm3": 4.04}, "thermal_conductivity": {"method": "Calculated by the harmonic theory of Allen and Feldman, in r²SCAN+rVV10 without spin, by our plane-wave PAW DFT code. That relaxed the cell's atoms again at its volume, to 0.003 eV/Å, and found its force constants by perturbation theory, at 300 eV and Γ. They were interpolated to 4×4×4 wavevectors. The long-ranged forces of the Born charges are left out in this cell, where the filled and empty levels at that k-point, which may be a defect's, lie within 0.5 eV, and the levels there are smeared by 0.05 eV. A mode's diffusivity sums its couplings to the others by the heat flux, and we gave that sum's delta function a Gaussian's standard deviation of 0.53 meV, which is four spacings of the lower half of the modes. The modes have Bose–Einstein statistics, and the structure is frozen at every temperature. Anharmonicity, the long free paths of sound waves, any electrons' heat and a film's interfaces are left out.", "known_error": "It usually reads low, and it failed its check on changes. For about 35 chalcogenide glasses and films at room temperature, it gave a median of about 0.75 of the measured value, and 0.6 to 1.15 for eight in ten. Most bulk selenides read about 0.7, as did Ge₂Sb₂Te₅, the best-measured film, while one laboratory's films and two Te-rich glasses mostly read high. It followed the changes among bulk Ge–Ga–Se glasses, but among like tellurides it did worse than assuming none. Other temperatures are unchecked, and many such glasses soften or crystallise below 600 K.", "at_300_k_w_per_m_k": 0.216, "along_x_y_and_z_at_300_k_w_per_m_k": [0.212, 0.196, 0.239], "by_temperature_w_per_m_k": {"100 K": 0.183, "150 K": 0.201, "200 K": 0.209, "250 K": 0.213, "300 K": 0.216, "400 K": 0.218, "500 K": 0.22, "600 K": 0.22}}, "run_times": ["r²SCAN+rVV10 relaxation, perturbation theory and Allen–Feldman sums in our DFT code (100 atoms): 690 s on 16 vCPUs (AMD EPYC)."]}